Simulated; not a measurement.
{"formula": "NbNiIn", "space_group": "F-43m", "property": "band gap under pressure", "method": {"name": "r²SCAN, from cells of slightly less and more volume with the shape and atoms relaxed, at 0 K", "program": "dft", "known_error": "In our tests of r²SCAN on nine mostly stiff crystals without moments, the gap's dE/d ln V was on average 1.0 eV from the measured one and its dE/dP 7 meV per GPa, though a soft crystal's error per GPa can be many times that."}, "notes": ["The remaining notes are on the crystal's structure and ground state.", "In an intermetallic compound, boride, carbide or silicide of a transition metal, the gap in r²SCAN can be too wide as well as too narrow."], "caution": "Some of these results are doubtful; see the notes after them.", "values": {"gap_slope_with_pressure_meV_per_GPa": -2.3, "gap_slope_with_log_volume_eV": 0.34, "least_direct_gap_slope_with_log_volume_eV": 0.34, "hydrostatic_bulk_modulus_GPa": 149}, "structure": {"cell": {"a": 5.959}, "sites": [["Nb", "4a", 0, 0, 0], ["Ni", "4c", 0.25, 0.25, 0.25], ["In", "4b", 0.5, 0.5, 0.5]], "relaxed_in": "r²SCAN", "starting_structure": "a calculated one from the Alexandria database"}, "ground_state": {"method": "r²SCAN", "program": "dft", "energy_above_hull_meV_per_atom": 52, "band_gap_eV": 0.26, "magnetic_order": "none"}, "notes_on_the_results": {"notes": ["With 1% less and more volume (steps of 0.01 in ln V), and the shape and atoms relaxed, the pressure changes by +1.53 and −1.46 GPa, which is a bulk modulus of 149 GPa.", "The r²SCAN gap changes by −4 meV when squeezed and by +3 meV when stretched, so dE/d ln V is 0.34 eV and dE/dP is −2.3 meV per GPa.", "The gap stays direct, so the least direct gap has nearly the same slope.", "A slope of under 1 eV in the volume is within the method's error, so even its sign is unsure."]}, "run_times": {"this_property": ["r²SCAN relaxation in a fixed cell, 3 runs (3 atoms, 9×9×9 k-mesh, 1 step): 6 to 8 s each on 4 vCPUs (AMD EPYC), summing to 20 s.", "r²SCAN single point with band energies, 2 runs (3 atoms, 432 k-points, bands at 97 k-points): 5 to 6 s each on 4 vCPUs (AMD EPYC).", "Together these used 2.1 vCPU-minutes."]}}